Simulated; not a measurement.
{"formula": "Ga2SbP", "space_group": "P-4m2", "property": "spin–orbit splittings at the band edges", "method": {"name": "r²SCAN with spin–orbit coupling", "program": "dft", "known_error": "In our tests on 11 semiconductors with no atom heavier than tellurium, r²SCAN's split-off energies were typically 5% under the measured ones (in Carrier and Wei, arXiv:cond-mat/0403409), while its gaps are usually too narrow, and its spin splittings have had only one test against measurement (Sakano et al., arXiv:1205.3005)."}, "notes": ["The bands, and so the gap, were made self-consistent with spin–orbit coupling, with no atom moved.", "The remaining notes are on the crystal's structure and ground state.", "With spin–orbit coupling a gap in r²SCAN+rVV10 is usually too narrow, so it needn't be nearer the real one than the gap without."], "caution": "The crystal's structure or ground state is in some doubt; see the notes after the results.", "values": {"r²SCAN_gap_without_the_coupling_eV": 0.53, "r²SCAN_gap_with_the_coupling_eV": 0.36, "valence_top_at": "Γ", "conduction_bottom_at": "Γ", "valence_split_off_energy_eV": 0.45, "valence_spin_splitting_meV": 0, "valence_spin_splitting_coefficient_α_eV_Å": "under 0.05", "conduction_spin_splitting_meV": 0, "conduction_spin_splitting_coefficient_α_eV_Å": "under 0.05"}, "structure": {"cell": {"a": 4.075, "c": 5.787}, "sites": [["Ga", "2g", 0, 0.5, 0.2761], ["Sb", "1a", 0, 0, 0], ["P", "1c", 0.5, 0.5, 0.5]], "relaxed_in": "r²SCAN+rVV10", "starting_structure": "a calculated one from the Open Quantum Materials Database"}, "ground_state": {"method": "r²SCAN+rVV10", "program": "dft", "energy_above_hull_meV_per_atom": 77, "magnetic_order": "none"}, "notes_on_the_results": {"notes": ["Without the coupling, the valence edge at Γ has three levels within 271 meV. With it, the second pair of levels there lies 194 meV lower than the first, and the third 605 meV lower. That fits one threefold level which the crystal field has split, with a split-off energy of 451 meV, though the levels' orbitals weren't examined.", "Without the coupling, the conduction edge isn't a threefold level that lies clear of the other bands, so it gets no split-off energy.", "Spins at the valence edge: the band's two branches lie within 1 meV of each other. Near Γ they have no splitting that is linear in k, or one with a coefficient under 0.05 eV Å. The fit gives about 0.021, which is too small to be resolved here.", "Spins at the conduction edge: the band's two branches lie within 1 meV of each other. Near Γ they have no splitting that is linear in k, or one with a coefficient under 0.05 eV Å. The fit gives about 0.013, which is too small to be resolved here.", "The remaining notes are on the crystal's structure and ground state.", "In r²SCAN+rVV10, a gap as narrow as this crystal's is often half the real one, or less."]}, "run_times": {"this_property": ["r²SCAN single point, 2 runs (4 atoms): 6 s (96 k-points) and 8 s (392 k-points) on 4 vCPUs (AMD EPYC).", "r²SCAN single point with band energies, 2 runs (4 atoms, 256 k-points): 7 s (bands at 13 k-points) and 14 s (bands at 144 k-points) on 4 vCPUs (AMD EPYC).", "r²SCAN+SOC single point with band energies (4 atoms, 150 k-points, with a search for the band edges over many further k-points): 10 s on 16 vCPUs (AMD EPYC).", "Together these used 5.0 vCPU-minutes."]}}